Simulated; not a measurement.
{"formula": "Sr4Zr3TiO12", "space_group": "P-1", "property": "electric field gradients and quadrupole couplings", "method": {"name": "r²SCAN", "program": "dft", "known_error": "In our tests on 74 crystals, 83 quadrupole couplings of various elements lay typically 10% from the measured ones, and within 25% four times in five, though small ones can be far off."}, "notes": ["The gradients are for atoms at rest. Vzz is the tensor's principal value of largest size. A coupling is the size of eQVzz/h, for the isotope's tabulated quadrupole moment Q (Stone, IAEA, INDC(NDS)-0833, 2021). A site's number counts its element's sites in the structure's order.", "The remaining notes are on the crystal's structure and ground state.", "In a wide-gap oxide of Ti, V, Nb, Ta, Mo or W, the gap in r²SCAN is typically 0 to 15% below the measured edge of absorption, by our tests."], "caution": "Some of these results are doubtful; see the notes after them.", "structure": {"cell": {"a": 5.736, "b": 5.742, "c": 8.138, "alpha": 89.94, "beta": 89.97, "gamma": 89.94}, "sites": [["Sr", "2i", 0.0022, 0.4805, 0.7416], ["Sr", "2i", 0.4975, 0.9778, 0.7421], ["Zr", "1a", 0, 0, 0], ["Zr", "1b", 0, 0, 0.5], ["Zr", "1e", 0.5, 0.5, 0], ["Ti", "1h", 0.5, 0.5, 0.5], ["O", "2i", 0.0636, 0.9849, 0.2511], ["O", "2i", 0.2023, 0.7017, 0.9663], ["O", "2i", 0.2417, 0.7264, 0.5309], ["O", "2i", 0.2735, 0.241, 0.5287], ["O", "2i", 0.2985, 0.2022, 0.9694], ["O", "2i", 0.4424, 0.4916, 0.2592]], "relaxed_in": "r²SCAN", "starting_structure": "a calculated one from the Materials Project"}, "values": {"sites": {"Sr1": {"Vzz_1e21_V_per_m2": 4.95, "asymmetry": 0.82, "isotope": "87Sr", "quadrupole_coupling_size_MHz": 36.5, "highest_NQR_line_MHz": 5.74}, "Sr2": {"Vzz_1e21_V_per_m2": 4.07, "asymmetry": 0.6, "isotope": "87Sr", "quadrupole_coupling_size_MHz": 30.0, "highest_NQR_line_MHz": 4.86}, "Zr1": {"Vzz_1e21_V_per_m2": -0.86, "asymmetry": 0.93, "isotope": "91Zr", "quadrupole_coupling_size_MHz": 3.65, "highest_NQR_line_MHz": 0.976}, "Zr2": {"Vzz_1e21_V_per_m2": -5.92, "asymmetry": 0.21, "isotope": "91Zr", "quadrupole_coupling_size_MHz": 25.2, "highest_NQR_line_MHz": 7.49}, "Zr3": {"Vzz_1e21_V_per_m2": 6.21, "asymmetry": 0.26, "isotope": "91Zr", "quadrupole_coupling_size_MHz": 26.4, "highest_NQR_line_MHz": 7.83}, "Ti": {"Vzz_1e21_V_per_m2": 0.55, "asymmetry": 0.84, "Vzz_axis": "at 44° to its shortest bond (to O)", "isotope": "49Ti", "quadrupole_coupling_size_MHz": 3.28, "highest_NQR_line_MHz": 0.649}, "O1": {"Vzz_1e21_V_per_m2": -1.58, "asymmetry": 0.64, "isotope": "17O", "quadrupole_coupling_size_MHz": 0.981, "highest_NQR_line_MHz": 0.275}, "O2": {"Vzz_1e21_V_per_m2": 1.66, "asymmetry": 0.43, "isotope": "17O", "quadrupole_coupling_size_MHz": 1.03, "highest_NQR_line_MHz": 0.298}, "O3": {"Vzz_1e21_V_per_m2": -0.99, "asymmetry": 0.85, "isotope": "17O", "quadrupole_coupling_size_MHz": 0.612, "highest_NQR_line_MHz": 0.166}, "O4": {"Vzz_1e21_V_per_m2": -0.81, "asymmetry": 0.92, "isotope": "17O", "quadrupole_coupling_size_MHz": 0.502, "highest_NQR_line_MHz": 0.135}, "O5": {"Vzz_1e21_V_per_m2": 1.52, "asymmetry": 0.66, "isotope": "17O", "quadrupole_coupling_size_MHz": 0.941, "highest_NQR_line_MHz": 0.263}, "O6": {"Vzz_1e21_V_per_m2": 1.16, "asymmetry": 0.89, "isotope": "17O", "quadrupole_coupling_size_MHz": 0.716, "highest_NQR_line_MHz": 0.193}}}, "ground_state": {"method": "r²SCAN", "program": "dft", "energy_above_hull_meV_per_atom": 14, "magnetic_order": "none"}, "notes_on_the_results": {"notes": ["Where the asymmetry is near 1, Vzz's sign and axis say little."]}, "run_times": {"this_property": ["r²SCAN single point with electric field gradients (20 atoms, 150 k-points): 12 s on 16 vCPUs (AMD EPYC)."]}}